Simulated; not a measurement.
{"formula": "Sr4Pd3Pt", "space_group": "Pmm2", "property": "optical response and colour of a metal", "method": {"name": "r²SCAN", "program": "dft", "known_error": "In our tests on 21 metals, its reflectance near 633 nm missed the measured one by 4 percentage points in the median, but by 19 to 28 in copper, TiN and AuAl₂, and in an earlier test by 38 in VN."}, "notes": ["The spectrum is that of independent particles, without local fields or spin–orbit coupling. The free electrons' damping isn't calculated, but taken as 0.1 eV. The transitions between bands are smeared by 0.1 eV, and their lifetimes, which would smooth peaks and dips, are left out.", "A reflectance is a flat surface's at normal incidence, and the colour is that of its mirror reflection in daylight. They and ε are means over polarisations. The film is free-standing and has that mean ε, and the sunlight is AM1.5G. The sphere is far smaller than the wavelength, and a value for a range is a mean over photon energy.", "The lowest plasmon is taken as the first energy at which ε₁ rises through zero with an ε₂ under 2, or under 5 if that zero is sharp. The strongest peak of energy loss can lie far higher."], "structure": {"cell": {"a": 4.233, "b": 4.521, "c": 11.246}, "sites": [["Sr", "1a", 0, 0, 0], ["Sr", "1b", 0, 0.5, 0.2748], ["Sr", "1c", 0.5, 0, 0.4998], ["Sr", "1d", 0.5, 0.5, 0.7825], ["Pd", "1a", 0, 0, 0.7099], ["Pd", "1b", 0, 0.5, 0.5694], ["Pd", "1c", 0.5, 0, 0.2105], ["Pt", "1d", 0.5, 0.5, 0.0661]], "relaxed_in": "r²SCAN", "starting_structure": "a calculated one from the Alexandria database"}, "values": {"unscreened_plasma_energy_of_free_electrons_eV": 1.8, "least_unscreened_plasma_energy_over_polarisations_eV": 1.41, "polarisation_of_plasmon_and_onset": "along b", "lowest_plasmon_eV": 6.47, "interband_onset_eV": null, "reflectance_percent": {"450 nm": 44, "550 nm": 42, "633 nm": 44, "650 nm": 46}, "permittivity_at_633_nm": {"ε1": -0.12, "ε2": 11}, "interband_ε2": {"0.5 eV": 37, "0.75 eV": 29, "1 eV": 27, "1.25 eV": 23, "1.5 eV": 17, "2 eV": 11, "3 eV": 8.9, "5 eV": 4.6}, "plasmonic_quality_−ε1/ε2_at_633_nm": 0.01, "colour_CIELAB": {"L*": 71, "a*": 2, "b*": -1, "C*": 2}, "sunlight_absorbed_by_an_opaque_piece_percent": 51, "daylight_through_a_10_nm_film_percent": 39, "width_of_hyperbolic_range_eV": 0.0, "absorption_of_a_small_sphere_in_water_um2_per_um3": {"400 to 700 nm": 21, "700 to 1350 nm": 6.9}, "mean_interband_ε2_from_800_to_2500_nm": 26}, "ground_state": {"method": "r²SCAN", "program": "dft", "energy_above_hull_meV_per_atom": 5, "magnetic_order": "none"}, "notes_on_the_results": {"notes": ["The free electrons' plasma energy is 1.80 eV (1.4 along a, 2.3 along b and 1.6 along c). The plasmon is given for light polarised along b, where the crystal conducts best. That polarisation's ε₁ first rises through zero at 0.42 eV, but with an ε₂ of 66 that is too damped to count as a plasmon. The lowest zero that is sharp, or has little loss, is the plasmon at 6.47 eV. By axis, the lowest plasmons are: none under 8 eV (a zero at 0.18 eV is too damped) along a, 6.47 eV (a zero at 0.42 eV is too damped) along b and 7.49 eV (a zero at 0.23 eV is too damped) along c.", "For light polarised along b, the ε₂ of the transitions between bands is already over 1 at 0.3 eV, the lowest energy that is looked at, so no onset is given. A clear window, in which it stays under 1 just above the plasmon, is looked for only where the plasmon lies under 5 eV.", "At 633 nm, by axis, ε is 0.97 + 12i along a, −4.1 + 13i along b and 2.8 + 9.1i along c. Depending on the polarisation, it reflects 43% along a, 54% along b and 36% along c, a contrast of 18 points.", "The absorption of a small sphere of it in water has no strong, clear peak between 0.5 and 5 eV, but rises to 106 μm² per μm³ by 5 eV. The sphere's plasmon needs ε₁ near −3.5 and a small ε₂.", "From 1.04 eV to 3.84 eV, ε₁ is negative for one polarisation and positive for another, and that is the widest of several such stretches. But to count as hyperbolic it has to be larger in size than ε₂ in both, and no such range is 0.05 eV wide. Within that stretch it comes nearest at 1.44 eV, where ε is 7.1 + 16i along a, −10 + 22i along b and 0.45 + 16i along c."]}, "run_times": {"this_property": ["r²SCAN single point with independent-particle optics (8 atoms, 288 k-points, 144-point k-mesh for the optics, 157 bands, k·p interpolation between the k-points): 2.2 min on 4 vCPUs (AMD EPYC)."]}}